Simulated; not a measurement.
{"formula": "BaCaMnTe3", "space_group": "Cmcm", "property": "electronic permittivity and Born charges", "method": {"name": "HSE06 perturbation theory, with the ions held, on the structure from r²SCAN+rVV10, in its magnetic order and averaged over that order's domains", "program": "dft", "known_error": "In our tests of HSE06 on 15 magnetic insulators, beside four in which it gave no value or didn't finish, the electronic permittivity was typically 6% from the measured one, and no crystal's mean error was much over 10%, except in two compounds of Eu, whose values were 20 and 51% too high."}, "notes": ["The indices and the reflectance, at normal incidence, hold well below the gap and above the vibrations, and the polarisability is by Clausius and Mossotti's relation. A single permittivity is a mean over directions, and the single index and the reflectance follow from the mean electronic permittivity. The principal indices are listed lowest first, and the birefringence is their spread.", "Tensors have x along a and y in the plane of a and b, and a Born tensor is that of the atom at its site's listed position, with a row for each direction of the field. An element's sites are numbered in the structure's order.", "The structure's stability wasn't tested in HSE06.", "The values leave out spin–orbit coupling.", "The remaining notes are on the crystal's structure and ground state.", "Without a U, the gap in r²SCAN+rVV10 of a compound with moments on an open d shell can be several times too narrow.", "With spin–orbit coupling a gap in r²SCAN+rVV10 is usually too narrow, so it needn't be nearer the real one than the gap without.", "r²SCAN+rVV10 can choose the wrong magnetic order, or give one to a crystal that really has none."], "caution": "Some of these results are doubtful; see the notes after them.", "structure": {"cell": {"a": 4.559, "b": 15.016, "c": 11.677}, "sites": [["Ba", "4c", 0, 0.2487, 0.25], ["Ca", "4a", 0, 0, 0], ["Mn", "4c", 0, 0.532, 0.25], ["Te", "4c", 0, 0.9273, 0.25], ["Te", "8f", 0, 0.3604, 0.565]], "relaxed_in": "r²SCAN+rVV10", "starting_structure": "a calculated one from the Open Quantum Materials Database"}, "values": {"electronic_permittivity": 6.17, "refractive_index": 2.48, "principal_refractive_indices": [2.441, 2.504, 2.508], "birefringence": 0.066, "reflectance_below_the_gap": 0.182, "electronic_polarisability_Å3_per_formula_unit": 30.2, "electronic_permittivity_tensor": [[6.29, 0, 0], [0, 5.96, 0], [0, 0, 6.27]], "born_charges_e": [{"site": "Ba", "mean": 2.83, "tensor": [[2.78, 0, 0], [0, 3.12, 0], [0, 0, 2.58]]}, {"site": "Ca", "mean": 2.13, "tensor": [[2.36, 0, 0], [0, 1.68, 0.31], [0, 0.47, 2.37]]}, {"site": "Mn", "mean": 1.64, "tensor": [[1.82, 0, 0], [0, 1.31, 0], [0, 0, 1.77]]}, {"site": "Te1", "mean": -2.21, "tensor": [[-2.72, 0, 0], [0, -2.08, 0], [0, 0, -1.84]]}, {"site": "Te2", "mean": -2.19, "tensor": [[-2.12, 0, 0], [0, -2.01, 0.07], [0, 0.07, -2.44]]}]}, "ground_state": {"method": "r²SCAN+rVV10", "program": "dft", "energy_above_hull_meV_per_atom": 10, "magnetic_order": "antiferromagnetic"}, "notes_on_the_results": {"notes": ["Those differ slightly, which adds to the error of any difference between the runs, and can by itself fail a check.", "The field's first k-mesh was too coarse, so HSE06's response is from a finer one.", "The remaining notes are on the crystal's structure and ground state.", "The ground state's band edges weren't searched for again with spin–orbit coupling, so its gap with that may be too wide."]}, "run_times": {"this_property": ["HSE06 single point (24 atoms, 6 k-points, spin-polarised): 74 s on 16 vCPUs (Intel Xeon).", "HSE06 DFPT permittivity and Born charges with their ground state (24 atoms, 6 k-points, spin-polarised): 34 min on 32 vCPUs (AMD EPYC).", "PBEsol+U single point (24 atoms, 12 k-points, spin-polarised): 36 s on 4 vCPUs (AMD EPYC).", "PBEsol+U single point (24 atoms, 48 k-points, spin-polarised): 18 s on 16 vCPUs (Intel Xeon).", "PBEsol+U single point with band energies, 2 runs (24 atoms, 48 k-points, spin-polarised): 66 s (bands at 26 k-points) and 2.3 min (bands at 63 k-points) on 16 vCPUs (Intel Xeon).", "PBEsol+U DFPT permittivity and Born charges with their ground state (24 atoms, 6 k-points, spin-polarised): 3.9 min on 16 vCPUs (Intel Xeon).", "PBEsol+U DFPT permittivity and Born charges with their ground state (24 atoms, 20 k-points, further k-points of its own for the field's response, spin-polarised): 97 s on 16 vCPUs (AMD EPYC).", "HSE06 DFPT permittivity and Born charges with their ground state (24 atoms, 24 k-points, further k-points of its own for the field's response, spin-polarised): 33 min on 32 vCPUs (AMD EPYC).", "Together these used 39 vCPU-hours."]}}